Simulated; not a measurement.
{"title": "Electromigration barriers: the Si adatom on RhSi(111)", "crystal": {"formula": "RhSi", "structure": "B20", "space group": "P2_13 (198)", "r²SCAN conventional cell's edges in Å, and its angles": [4.683, 4.683, 4.683, 90.0, 90.0, 90.0]}, "face": "An ideal cut, bare and relaxed, with no search for a reconstruction or segregation. It has Si outermost. Of this plane's 3 ideal cuts it's the lowest in r²SCAN, at the exact composition. Those cuts are all between whole layers. A face with only part of its top layer wasn't among them, and can be lower.", "method": "Plane-wave PAW DFT, in a periodic slab of 90 atoms, 8.8 Å thick, with its lowest layers held, about 15 Å of vacuum and a dipole correction, at the perfect crystal's lattice at 0 K, with no spin–orbit coupling or zero-point energy. The learned potential PET-MAD proposed the starting structures, and gives none of the values. Structures and vibrations are r²SCAN's, without spin, with 0.25 eV of Gaussian smearing and k-points about 0.21 Å⁻¹ apart. Energies are single points on an interpolated mesh that is twice as fine, extrapolated from 0.15 eV of smearing to none, each with a search for lower electronic and magnetic states at 0.32 Å⁻¹. PBEsol and RPBE take those structures, scaled to their own volumes of the crystal. The smooth cutoff's middle is 450 eV in r²SCAN and 360 eV in the others.", "lab_check": "This method missed its lab check. The main method differed from 11 measured barriers of a metal's own adatom, on faces of Al, Cu, Ir, Rh and W, by 22% on average (9 too high), and gave no value for 1 more. Our limit for passing is 20%. Vacancies, formation energies and compounds' faces are unchecked.", "our_tests": "In r²SCAN, on pure metals, larger slabs moved 47 defects' easiest barriers on average by 5% of their mean size (0.29 eV at most, and 8 by over 10%), their formation energies by 10% (0.22 eV, and 22), and 39 activation energies by 4% (0.28 eV, and 7). Denser k-points moved barriers and activation energies by under 1% on average, and δD's prefactor by up to twofold. Compounds' faces weren't tested so. A search can miss a lower form or route. ", "about": "As this defect travels it carries 1 Si atom with it. A migration barrier is the highest saddle of the lowest route found on which the defect advances without end, over the lowest form that has the same atoms, which needn't lie on that route. How much it carries depends on its number too, so the activation energy adds its formation energy, with atoms taken from or given to the bulk. That is an effective energy at 300 °C, with the chemical potentials that the bulk's single defects set at the exact composition. δD is its number per area in equilibrium, with its vibrations' entropy, times its diffusion coefficient and an atom's volume, on a terrace with no steps or thermal expansion. Neither δD nor the activation energy is given where it forms for under 0.15 eV in this slab, since a face with so cheap a defect wouldn't stay as it was cut. Rates are from classical harmonic transition-state theory, with the forms in equilibrium with each other, and are poor for barriers under about 0.15 eV. All methods use r²SCAN's vibrations of all the free atoms, in which any mode under 0.8 THz counts as that, but for a saddle's unstable one. Diffusion is that of a walk on the listed hops. A hop with no prefactor of its own takes that of r²SCAN's limiting one, and a form with no vibrations of its own takes the entropy of r²SCAN's lowest. The walk's count of parallel paths can be threefold off. The temperatures stand for a working chip, an accelerated test and the hottest step in making its wiring, at zero pressure. The current's force isn't calculated here. Lengths are in Å, volumes in Å³, charges in e and moments in μB. Bader charges are rough, and are left out where the program found their basins unstable.", "search": {"about": "The potential tried the extra atom's hops, alone and in exchange with a neighbour. The defect could have at most two further misplaced atoms or empty sites, within about 5 Å, and no deeper than 1.6 Å. That width left out its displaced neighbours. A second search, from another seed, went on from the first. It sought no saddle over 7 eV. r²SCAN screened the likely hops by single points, and refined the lowest routes by climbing-image elastic bands.", "on the potential": {"forms": 7, "elastic bands": 44}, "in r²SCAN": {"single points": 11, "relaxations": 3, "elastic bands": 2}}, "supercell": [[9.9338, 5.7353, 0.0], [-9.9338, 5.7353, 0.0], [0.0, 0.0, 24.0]], "top layers of the clean face, in r²SCAN": {"Si": {"mean Bader charge": 0.69}, "Rh": {"mean Bader charge": -0.99}}, "forms, with energies over each method's lowest": [{"form": 1, "energy, eV": {"r²SCAN": 0.0, "PBEsol": 0.0, "RPBE": 0.0}, "in r²SCAN": {"parts": [{"part": "Si adatom", "height over the top": 1.22, "straight beneath": "Rh, 5.6 down", "neighbours": {"Rh": "3 at 2.52", "Si": "3 at 2.93"}, "Bader charge": 0.44}], "structure": {"elements, in order": "Si21Rh21Si25Rh24", "positions": [[-1.6556, 7.3948, 7.3397], [0.6093, 9.207, 7.3397], [1.0463, 6.3394, 7.3397], [-6.6226, 3.8235, 8.3348], [-4.9669, 5.483, 10.0434], [3.9206, 7.2953, 10.0434], [1.0463, 10.1629, 10.0434], [1.6556, 1.6595, 7.3397], [3.9206, 3.4717, 7.3397], [-5.5763, 6.3394, 7.3397], [6.6226, 3.8235, 8.3348], [8.2782, 5.483, 10.0434], [-2.7019, 7.2953, 10.0434], [4.3576, 4.4276, 10.0434], [4.9669, 7.3948, 7.3397], [-2.7019, 3.4717, 7.3397], [7.6689, 6.3394, 7.3397], [0.0, 3.8235, 8.3348], [1.6556, 5.483, 10.0434], [0.6093, 1.56, 10.0434], [-2.265, 4.4276, 10.0434], [-4.9669, 4.0346, 6.5], [2.6662, 8.0195, 6.5], [-7.6331, 5.1518, 6.5], [-3.3113, 5.7353, 8.1503], [1.6557, 7.8581, 9.2036], [-0.6451, 6.1077, 9.2036], [-1.0106, 8.9754, 9.2036], [-1.6557, 9.7699, 6.5], [-3.9563, 8.0195, 6.5], [5.612, 5.1518, 6.5], [0.0, 0.0, 8.1503], [-4.9669, 7.8581, 9.2036], [-7.2676, 6.1077, 9.2036], [2.3007, 3.2401, 9.2036], [1.6556, 4.0346, 6.5], [-0.645, 2.2842, 6.5], [-1.0106, 5.1518, 6.5], [3.3113, 5.7353, 8.1503], [-1.6556, 2.1228, 9.2036], [5.9775, 6.1077, 9.2036], [-4.3219, 3.2401, 9.2036], [0.0035, 7.6488, 10.9984], [1.6794, 9.3107, 12.7661], [-6.022, 5.3606, 12.7662], [4.342, 8.2699, 12.766], [-3.3103, 5.7423, 13.8181], [-1.8062, 7.3372, 15.3169], [0.6873, 9.3679, 15.2521], [1.143, 6.191, 15.2885], [3.311, 1.9079, 10.9985], [4.9671, 3.5729, 12.7463], [7.2333, 5.3825, 12.7463], [-2.2667, 8.2505, 12.7465], [-0.0066, -0.0022, 13.818], [1.4783, 1.6498, 15.289], [3.9455, 3.6312, 15.3174], [-5.4757, 6.1917, 15.2521], [-3.3145, 1.9139, 10.9984], [-1.6403, 3.5766, 12.7606], [0.6061, 5.3675, 12.7605], [1.034, 2.5264, 12.7606], [3.3164, 5.7306, 13.818], [4.7888, 7.3816, 15.2518], [-2.6223, 3.6298, 15.2886], [7.7941, 6.2376, 15.3173], [6.6227, 3.8239, 16.503], [-6.6227, 3.8235, 10.8601], [-1.6662, 5.9164, 11.9023], [-0.6715, 9.9668, 11.9223], [2.337, 7.0641, 11.9], [-0.0004, 7.6503, 13.389], [-4.8264, 3.9998, 14.6132], [2.5658, 7.9149, 14.613], [-7.6734, 5.2914, 14.6132], [6.6226, 3.8236, 10.8578], [-8.296, 5.9147, 11.8999], [2.6454, 4.2198, 11.9022], [-4.278, 7.0688, 11.9223], [3.3142, 1.9105, 13.389], [-1.5932, 9.6939, 14.6656], [-4.0535, 8.0037, 14.6656], [5.6468, 5.2437, 14.6651], [-0.0001, 3.8236, 10.8576], [4.9493, 5.9056, 11.9222], [-3.9751, 4.2274, 11.9], [-0.9794, 1.3344, 11.9023], [-3.3141, 1.9099, 13.3889], [1.7673, 4.0014, 14.6097], [-0.73, 2.2037, 14.61], [-1.0382, 5.2653, 14.6098]]}}}, {"form": 2, "energy, eV": {"r²SCAN": 0.32, "PBEsol": 0.44, "RPBE": 0.27}, "in r²SCAN": {"parts": [{"part": "Si adatom", "height over the top": 1.31, "straight beneath": "Rh, 2.9 down", "neighbours": {"Si": "3 at 2.37", "Rh": "1 at 2.93"}}]}}, {"form": 3, "energy, eV": {"r²SCAN": 0.76, "PBEsol": 0.86, "RPBE": 0.67}, "in r²SCAN": {"parts": [{"part": "Si adatom", "height over the top": 1.63, "straight beneath": "Rh, 7.7 down", "neighbours": {"Si": "2 at 2.38", "Rh": "1 at 2.51"}}]}}], "hops, with energies likewise": [{"hop": 1, "from form": 3, "to form": 2, "moves": ["Si goes 1.73 Å"], "saddle, eV": {"r²SCAN": 0.82, "PBEsol": 0.91, "RPBE": 0.72}, "r²SCAN Vineyard prefactor from form 1, THz": 4.9}, {"hop": 2, "from form": 1, "to form": 3, "moves": ["Si goes 2.35 Å"], "saddle, eV": {"r²SCAN": 0.85, "PBEsol": 0.92, "RPBE": 0.76}, "r²SCAN Vineyard prefactor from form 1, THz": 6.0}], "directions": {"in any direction": {"the hops in one period of r²SCAN's route, each in some orientation and sense": [2, 1, 1, 2], "limiting hop": {"r²SCAN": 2, "PBEsol": 2, "RPBE": 2}, "migration barrier, eV": {"r²SCAN": 0.85, "PBEsol": 0.92, "RPBE": 0.76, "spread": "0.16 eV, or 19% of their mean size"}, "activation energy, with its formation, eV": {"r²SCAN": 1.78, "PBEsol": 1.85, "RPBE": 1.57, "spread": "0.28 eV, or 16% of their mean size"}, "rates": {"r²SCAN unstable mode, i THz": 3.5, "r²SCAN Vineyard prefactor from form 1, in the fixed cell, THz": 6.0, "log10 of the passages over one such saddle each way, per second, over the number of defects in the lowest form": {"100 °C": {"r²SCAN": 1.3, "PBEsol": 0.4, "RPBE": 2.5, "spread": 2.1}, "300 °C": {"r²SCAN": 5.3, "PBEsol": 4.7, "RPBE": 6.1, "spread": 1.4}, "400 °C": {"r²SCAN": 6.4, "PBEsol": 5.9, "RPBE": 7.1, "spread": 1.2}}}, "log10 of the defect's own diffusion coefficient at 300 °C, in cm²/s": {"r²SCAN": -9.6, "PBEsol": -10.3, "RPBE": -8.7}, "log10 of δD, in cm³/s": {"100 °C": {"r²SCAN": -33.3, "PBEsol": -34.3, "RPBE": -30.4, "spread": 3.9}, "300 °C": {"r²SCAN": -24.9, "PBEsol": -25.6, "RPBE": -23.0, "spread": 2.6}, "400 °C": {"r²SCAN": -22.6, "PBEsol": -23.2, "RPBE": -21.0, "spread": 2.2}}, "limiting saddle, in r²SCAN": {"moving atoms": [{"element": "Si", "off the straight line": 0.1, "neighbours": {"Si": "1 at 2.35, 1 at 2.79", "Rh": "1 at 2.42"}, "Bader charge": 0.42}], "structure": {"elements, in order": "Si21Rh21Si25Rh24", "positions": [[-1.6556, 7.3948, 7.3397], [0.6093, 9.207, 7.3397], [1.0463, 6.3394, 7.3397], [-6.6226, 3.8235, 8.3348], [-4.9669, 5.483, 10.0434], [3.9206, 7.2953, 10.0434], [1.0463, 10.1629, 10.0434], [1.6556, 1.6595, 7.3397], [3.9206, 3.4717, 7.3397], [-5.5763, 6.3394, 7.3397], [6.6226, 3.8235, 8.3348], [8.2782, 5.483, 10.0434], [-2.7019, 7.2953, 10.0434], [4.3576, 4.4276, 10.0434], [4.9669, 7.3948, 7.3397], [-2.7019, 3.4717, 7.3397], [7.6689, 6.3394, 7.3397], [0.0, 3.8235, 8.3348], [1.6556, 5.483, 10.0434], [0.6093, 1.56, 10.0434], [-2.265, 4.4276, 10.0434], [-4.9669, 4.0346, 6.5], [2.6662, 8.0195, 6.5], [-7.6331, 5.1518, 6.5], [-3.3113, 5.7353, 8.1503], [1.6557, 7.8581, 9.2036], [-0.6451, 6.1077, 9.2036], [-1.0106, 8.9754, 9.2036], [-1.6557, 9.7699, 6.5], [-3.9563, 8.0195, 6.5], [5.612, 5.1518, 6.5], [0.0, 0.0, 8.1503], [-4.9669, 7.8581, 9.2036], [-7.2676, 6.1077, 9.2036], [2.3007, 3.2401, 9.2036], [1.6556, 4.0346, 6.5], [-0.645, 2.2842, 6.5], [-1.0106, 5.1518, 6.5], [3.3113, 5.7353, 8.1503], [-1.6556, 2.1228, 9.2036], [5.9775, 6.1077, 9.2036], [-4.3219, 3.2401, 9.2036], [-0.0006, 7.6532, 11.0085], [1.6873, 9.3107, 12.7816], [-6.0144, 5.3534, 12.7633], [4.3544, 8.2548, 12.7764], [-3.3087, 5.7312, 13.8301], [-1.8267, 7.3768, 15.2805], [0.6889, 9.3694, 15.2801], [1.1528, 6.1904, 15.2865], [3.3111, 1.9061, 10.9914], [4.9804, 3.559, 12.7318], [7.2396, 5.3694, 12.7707], [-2.2775, 8.2792, 12.7837], [-0.0084, 0.0146, 13.8443], [1.5161, 1.6534, 15.282], [3.9646, 3.5658, 15.2602], [-5.4747, 6.192, 15.2949], [-3.3106, 1.9074, 11.0148], [-1.6419, 3.5818, 12.7515], [0.6076, 5.381, 12.7564], [1.0462, 2.5263, 12.7362], [3.3186, 5.7372, 13.8157], [4.8164, 7.3723, 15.353], [-2.6235, 3.6362, 15.2829], [7.8555, 6.2969, 15.334], [6.2487, 5.5219, 16.8666], [-6.6187, 3.8282, 10.8611], [-1.6633, 5.9219, 11.9082], [-0.6723, 9.9689, 11.9209], [2.34, 7.0742, 11.9089], [0.0027, 7.6649, 13.4086], [-4.8467, 3.9835, 14.6141], [2.5919, 7.915, 14.641], [-7.6555, 5.2762, 14.6081], [6.6243, 3.8167, 10.8521], [-8.3012, 5.9117, 11.9052], [2.6467, 4.2276, 11.8959], [-4.2775, 7.0517, 11.9041], [3.3185, 1.9028, 13.3724], [-1.5574, 9.7525, 14.6685], [-4.05, 7.9327, 14.6116], [5.5685, 5.2091, 14.5652], [0.0, 3.8216, 10.8538], [4.9673, 5.9197, 11.8883], [-3.9605, 4.2099, 11.9086], [-0.9906, 1.3321, 11.8982], [-3.3009, 1.9031, 13.44], [1.774, 4.0019, 14.5908], [-0.6808, 2.2664, 14.5922], [-1.0269, 5.2772, 14.6096]]}}}}, "for reference, copper's adatom on (111), calculated alike": {"migration barrier, eV": {"r²SCAN": 0.05, "PBEsol": 0.05, "RPBE": 0.05}, "activation energy, with its formation, eV": {"r²SCAN": 0.94, "PBEsol": 0.99, "RPBE": 0.75}}, "doubts": ["Some of these results are doubtful; see the notes after them."], "notes_on_the_results": {"doubts": ["In r²SCAN the Rh adatom on (111) forms for under 0.15 eV, so in equilibrium this face wouldn't stay as it was cut."]}, "run_times": ["r²SCAN relaxation of the crystal, and its stresses in each functional, in the DFT code (8 atoms): 77 s on 16 vCPUs (AMD EPYC).", "r²SCAN relaxation of the clean face in the DFT code (30 atoms): 27 s on 16 vCPUs (AMD EPYC).", "r²SCAN relaxation, 4 runs (90 to 91 atoms): 9 to 16 s each on one H100.", "r²SCAN single point, with a search for lower electronic states, in the DFT code, 6 runs (90 to 91 atoms): 44 to 48 s each on one H100.", "PBEsol single point, with a search for lower electronic states, in the DFT code (90 atoms): 123 s on 16 vCPUs (AMD EPYC).", "RPBE single point, with a search for lower electronic states, in the DFT code (90 atoms): 145 s on 16 vCPUs (Intel Xeon).", "r²SCAN vibrations in the DFT code (90 atoms): 1,757 s on 16 vCPUs (Intel Xeon).", "search for forms and paths on a learned potential, 2 runs (91 atoms): 581 to 656 s each on 16 vCPUs (AMD EPYC).", "r²SCAN single points on proposed structures in the DFT code, 2 runs (91 atoms): 212 to 279 s each on 16 vCPUs (Intel Xeon).", "r²SCAN climbing-image elastic band in the DFT code, 2 runs (91 atoms): 22 to 26 s each on one H100.", "PBEsol single point, with a search for lower electronic states, in the DFT code, 5 runs (91 atoms): 14 to 19 s each on one H100.", "RPBE single point, with a search for lower electronic states, in the DFT code, 5 runs (91 atoms): 14 to 36 s each on one H100.", "r²SCAN vibrations, for some of the atoms, in the DFT code, 5 runs (91 atoms): 3,065 to 5,568 s each on 16 vCPUs (AMD EPYC, Intel Xeon).", "r²SCAN vibrations, for some of the atoms, in the DFT code, 5 runs (91 atoms): 111 to 126 s each on one H100.", "r²SCAN single points on proposed structures in the DFT code (91 atoms): 12 s on one H100."]}